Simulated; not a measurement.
{"formula": "Sr2Cr2O7", "space_group": "C2/m", "property": "effective masses", "method": {"name": "r²SCAN+U without spin–orbit coupling or phonons, as the bare bands' conductivity masses, averaged over each edge's carriers at 300 K", "program": "The DFT code and BoltzTraP2 26.3.1"}, "notes": ["A carrier's mass is the harmonic mean over directions.", "The distance to the next band is the least at one k-point, among the states within 0.1 eV of the edge.", "The moments are held in their order, which a real crystal may have lost at 300 K. Another order, even of nearly the same energy, can halve or double a heavy mass.", "These masses can depend strongly on the U, and with the same U two codes differed by a quarter in one of our tests. Real carriers in such a crystal may hop as small polarons, which are left out.", "The remaining notes are on the crystal's structure and ground state.", "r²SCAN+U can choose the wrong magnetic order, or give one to a crystal that really has none."], "caution": "Some of these results are doubtful; see the notes after them.", "structure": {"cell": {"a": 7.509, "b": 9.755, "c": 4.964, "beta": 100.71}, "sites": [["Sr", "4g", 0, 0.3025, 0], ["Cr", "4i", 0.216, 0, 0.4175], ["O", "2c", 0, 0, 0.5], ["O", "4i", 0.3661, 0, 0.7117], ["O", "8j", 0.2366, 0.1421, 0.2338]], "relaxed_in": "r²SCAN+U (U = 1 eV on Cr)", "starting_structure": "a calculated one from the Alexandria database"}, "values": {"electron_mass_mₑ": 6.2, "electron_masses_by_direction_mₑ": {"at 36° from the normal to the ab plane": 4.0, "along b": 5.6, "at 36° from a": 18}, "electron_density_of_states_mass_mₑ": 5.4, "effective_density_of_conduction_states_at_300_K_per_cm3": 3.1e+20, "distance_to_the_next_conduction_band_of_its_spin_eV": 0.09, "hole_mass_mₑ": 34, "hole_masses_by_direction_mₑ": {"at 23° from the normal to the bc plane": 23, "at 23° from c": 41, "along b": 47}, "hole_density_of_states_mass_mₑ": 20, "effective_density_of_valence_states_at_300_K_per_cm3": 2.2e+21, "distance_to_the_next_valence_band_of_its_spin_eV": 0.01}, "ground_state": {"method": "r²SCAN+U", "program": "dft", "energy_above_hull_meV_per_atom": 110, "magnetic_order": "antiferromagnetic", "kind_of_order_is_decided_in_this_method": false}, "notes_on_the_results": {"notes": ["HSE06 puts a band edge in another valley, so the masses may differ from these.", "The gap of these bands, 0.52 eV, is well under HSE06's, 2.16, but HSE06 can overstate the gaps of such compounds, so either may be the nearer.", "The real crystal may be a metal, without these band edges.", "The magnetic cell is twice as large as the crystal's primitive cell. That folds the bands, so the next band can be the same one, brought from another wavevector.", "The remaining notes are on the crystal's structure and ground state.", "The magnetic order is undecided, since the lowest states are too close to rank with confidence.", "The gap depends on the order: in r²SCAN+U and on the same k-points, another state, with a net moment of 2.0 μB per formula unit, has a gap that is 0.25 eV narrower.", "In its magnetic order, a distortion shifts atoms by up to 0.02 Å, which is averaged out in the structure that is given.", "In our tests on oxides of tetravalent or pentavalent Cr, so narrow a gap in r²SCAN with a U was typically a quarter of HSE06's. So it may be several times too narrow, though the only one that we could set against measurement was too wide."], "on_the_method": {"known_error": "We have no test on magnets or on bands as narrow as its electrons' and holes', whose masses depend strongly on the functional and the U, and whose real carriers often hop as small polarons."}}, "run_times": {"this_property": ["r²SCAN+U single point with band energies, 6 runs (22 atoms, 160 k-points, spin-polarised): from 36 s (bands at 14 k-points) to 5.9 min (bands at 274 k-points) on 16 vCPUs, summing to 17 min.", "BoltzTraP2, band interpolation and Boltzmann transport (22 atoms, 8 bands, 306 irreducible k-points): 5 s on 4 vCPUs (AMD EPYC).", "Together these used 4.5 vCPU-hours."]}}